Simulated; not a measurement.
{"formula": "BaSn2Sb2", "space_group": "R-3m", "property": "electric field gradients and quadrupole couplings", "method": {"name": "r²SCAN+rVV10", "program": "dft", "known_error": "These runs use's own PAW data, which differ from the ground state's."}, "notes": ["The gradients are for atoms at rest. Vzz is the tensor's principal value of largest size. A coupling is the size of eQVzz/h, for the isotope's tabulated quadrupole moment Q (Stone, IAEA, INDC(NDS)-0833, 2021).", "Spin–orbit coupling is left out, which can move the gradients at and beside Sn and Sb. In our tests it moved some heavy elements' by next to nothing, and Bi's in Bi₂Se₃ by over half.", "The remaining notes are on the crystal's structure and ground state.", "The ground state's two gaps alone don't show whether spin–orbit coupling has inverted the bands."], "caution": "Some of these results are doubtful; see the notes after them.", "values": {"sites": {"Ba": {"Vzz_1e21_V_per_m2": -1.52, "asymmetry": 0.0, "isotope": "137Ba", "quadrupole_coupling_size_MHz": 8.65, "highest_NQR_line_MHz": 4.32}, "Sn": {"Vzz_1e21_V_per_m2": -3.54, "asymmetry": 0.0}, "Sb": {"Vzz_1e21_V_per_m2": -8.35, "asymmetry": 0.0, "Vzz_axis": "along c", "isotope": "121Sb", "quadrupole_coupling_size_MHz": 110, "highest_NQR_line_MHz": 32.9}}}, "structure": {"cell": {"a": 4.494, "c": 33.429}, "sites": [["Ba", "3a", 0, 0, 0], ["Sn", "6c", 0, 0, 0.4454], ["Sb", "6c", 0, 0, 0.2646]], "relaxed_in": "r²SCAN+rVV10", "starting_structure": "a calculated one from the Alexandria database"}, "ground_state": {"method": "r²SCAN+rVV10", "program": "dft", "energy_above_hull_meV_per_atom": 106, "magnetic_order": "none"}, "notes_on_the_results": {"notes": ["By Löwdin's projections in the DFT code, Sb's p orbital along the axis of Vzz holds 1.26 electrons, and the two across it 1.17 each on average. These counts move charge from anions to cations, so they compare only between sites with like neighbours, and to about 0.03 electron. In our tests an imbalance of under 0.2 electron followed the gradient poorly.", "At Ba and Sn, a coarser mesh of k-points may change the gradient by up to a quarter, or by 0.04 × 10²¹ V/m² where it is small.", "The remaining notes are on the crystal's structure and ground state.", "Another structure of this formula, one from Alexandria in space group R-3m too but 13% smaller in volume, lies 105 meV per atom below the crystal.", "The ground state's bands, in r²SCAN+rVV10, touch or overlap only slightly, and that functional can close a real gap."]}, "run_times": {"this_property": ["r²SCAN+rVV10 single point with electric field gradients (5 atoms, 2,700 k-points): 56 s on 4 vCPUs (Intel Xeon).", "r²SCAN+rVV10 single point with electric field gradients on a coarser k-mesh as a check (5 atoms, 1,058 k-points): 18 s on 4 vCPUs (Intel Xeon).", "r²SCAN+rVV10 single point (5 atoms, 242 k-points): 18 s on 4 vCPUs (AMD EPYC).", "Together these used 6.1 vCPU-minutes."]}}